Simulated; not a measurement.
{"formula": "Sc3MgGa", "space_group": "Cmcm", "property": "electric field gradients and quadrupole couplings", "method": {"name": "r²SCAN", "program": "dft", "known_error": "In our tests on 74 crystals, none a known magnet or with a U, 83 quadrupole couplings lay typically 10% from the measured ones, but small ones can be far off, and in four salts with nearly degenerate d orbitals Fe's Mössbauer splittings were mostly 1.6 to 3 times too large."}, "notes": ["The gradients are for atoms at rest. Vzz is the tensor's principal value of largest size. A coupling is the size of eQVzz/h, for the isotope's tabulated quadrupole moment Q (Stone, IAEA, INDC(NDS)-0833, 2021). A site's number counts its element's sites in the structure's order.", "The gradients are those of the magnetic state, whose order, uneven filling of the orbitals or slight distortion can give a site a gradient or an asymmetry that the structure's symmetry forbids. Where it makes a site's atoms differ, the largest is given. An NQR line leaves out the hyperfine field of that order, which would split it.", "The remaining notes are on the crystal's structure and ground state.", "r²SCAN can give a metal moments that are too large, or that the real one lacks, and can choose the wrong order."], "caution": "Some of these results are doubtful; see the notes after them.", "structure": {"cell": {"a": 4.771, "b": 18.788, "c": 4.77}, "sites": [["Sc", "4c", 0, 0.0569, 0.25], ["Sc", "4c", 0, 0.2498, 0.25], ["Sc", "4c", 0, 0.4414, 0.25], ["Mg", "4c", 0, 0.8461, 0.25], ["Ga", "4c", 0, 0.6573, 0.25]], "relaxed_in": "r²SCAN", "starting_structure": "a calculated one from the Alexandria database"}, "values": {"sites": {"Sc1": {"Vzz_1e21_V_per_m2": 0.24, "asymmetry": 0.36, "isotope": "45Sc", "quadrupole_coupling_size_MHz": 1.26, "highest_NQR_line_MHz": 0.267}, "Sc2": {"Vzz_1e21_V_per_m2": 0.57, "asymmetry": 0.04, "isotope": "45Sc", "quadrupole_coupling_size_MHz": 3.02, "highest_NQR_line_MHz": 0.647}, "Sc3": {"Vzz_1e21_V_per_m2": -0.41, "asymmetry": 0.45, "isotope": "45Sc", "quadrupole_coupling_size_MHz": 2.19, "highest_NQR_line_MHz": 0.459}, "Mg": {"Vzz_1e21_V_per_m2": -0.51, "asymmetry": 0.03, "isotope": "25Mg", "quadrupole_coupling_size_MHz": 2.47, "highest_NQR_line_MHz": 0.742}, "Ga": {"Vzz_1e21_V_per_m2": 0.47, "asymmetry": 0.24, "Vzz_axis": "along b", "isotope": "69Ga", "quadrupole_coupling_size_MHz": 1.96, "highest_NQR_line_MHz": 0.987}}}, "ground_state": {"method": "r²SCAN", "program": "dft", "energy_above_hull_meV_per_atom": 48, "magnetic_order": "ferrimagnetic"}, "notes_on_the_results": {"notes": ["By Löwdin's projections, Ga's p orbital along the axis of Vzz holds 1.04 electrons, and the two across it 1.08 each on average. These counts move charge from anions to cations, so they compare only between sites with like neighbours, and to about 0.03 electron. In our tests an imbalance of under 0.2 electron followed the gradient poorly.", "At Sc1, Sc2, Sc3 and Mg, a coarser mesh of k-points may change the gradient by up to a quarter, or by 0.04 × 10²¹ V/m² where it is small."]}, "run_times": {"this_property": ["r²SCAN single point with electric field gradients, 2 runs (10 atoms, spin-polarised): 58 s (896 k-points) and 85 s (1,728 k-points) on 16 vCPUs (AMD EPYC).", "r²SCAN single point (10 atoms, 448 k-points, spin-polarised): 35 s on 16 vCPUs (AMD EPYC).", "Together these used 47 vCPU-minutes."]}}